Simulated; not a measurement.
{"formula": "CoMnAlO4", "space_group": "P4_122", "property": "lattice thermal conductivity", "of": {"temperature_K": 300}, "method": {"name": "the phonons' Boltzmann equation with three-phonon, four-phonon and isotope scattering but none by spins, and wave-like tunnelling between branches, on forces from r²SCAN+U", "program": "The DFT code, phono3py 4.13 and FourPhonon 1.3, with our own scripts for the force constants", "known_error": "In our test of r²SCAN near 300 K on 44 crystals that are bonded in three dimensions, it lay typically 13% above single crystals' measured values and 50% above polycrystals', and one in ten was off by a factor of 2. None of those was a metal or a magnet, or held hydrogen."}, "notes": ["The conductivity is a mean over directions, for the perfect lattice as it is at 0 K, whether or not that survives to this temperature.", "The force constants were fitted to the forces in 50 randomly displaced supercells, with Born charges found by perturbation theory with PBEsol+U, on the crystal as relaxed in that, with a U of 3.32 eV on Co and 3.9 eV on Mn.", "The forces are those of the ferrimagnetic state that was calculated, at 0 K. Heat that the spins carry is left out, and so is their scattering of phonons. That scattering would lower the lattice's part, above all where the spins are disordered. In our test at 300 K, MnF₂, MnO and MnTe, and NiO and Fe₂O₃ with a U, came out at 0.7 to 1.4 times their measured conductivities, but Cr₂O₃ at 3.4 times.", "The strongest bonds set the cubic forces' share, which says little of a loosely held atom.", "The carriers' medians are weighted by the heat that each mode carries, and that of the free path needn't be the product of the other two. These medians follow whichever modes still carry the heat, so more scattering can raise them.", "Branches are counted from the lowest at each wavevector.", "The phonons' mesh has 245 wavevectors, and a listed mode's share of the heat is that of all its equivalent wavevectors together. The modes nearest Γ also stand for the longer waves that the mesh misses, so their shares, and those of the lowest frequencies, depend on the mesh.", "Tunnelling between branches is in the conductivity, and is left out of the shares of the heat and of the medians.", "The crystal is taken as perfectly ordered, and any mixing of its elements on one kind of site, as in a solid solution, would usually lower the conductivity, and greatly if their masses differ widely.", "An element's sites are numbered in the order in which the structure lists them.", "The heat capacity and the diffusivity too are the vibrations' alone.", "Wavevectors q are in the reciprocal axes of the conventional cell.", "The remaining notes are on the crystal's structure and ground state.", "In our tests on oxides, the gap in r²SCAN with a U missed measured ones by 0.5 eV on average, and was about as often too wide as too narrow.", "r²SCAN+U can choose the wrong magnetic order, or give one to a crystal that really has none."], "values": {"conductivity_W_per_m_K": 16, "conductivity_by_axis_W_per_m_K": {"a": 16, "b": 16, "c": 15}, "isotopically_pure_conductivity_W_per_m_K": 16, "conductivity_in_100_nm_grains_W_per_m_K": 8.3, "conductivity_by_axis_within_one_100_nm_grain_W_per_m_K": {"a": 8.6, "b": 8.6, "c": 7.5}, "frequency_below_which_heat_is_carried_in_100_nm_grains_cm-1": {"50%": 104, "90%": 227}, "percent_of_heat_by_the_lowest_three_branches_in_100_nm_grains": 66, "lattice_thermal_diffusivity_mm2_per_s": 5.3, "isochoric_heat_capacity_MJ_per_m3_K": 2.98, "heat_carriers": {"median_free_path_nm": 88, "median_speed_km_per_s": 4.4, "median_lifetime_ps": 17, "percent_of_heat_capacity_that_carries_half_the_heat": 0.62}, "frequency_below_which_heat_is_carried_cm-1": {"50%": 84, "90%": 147}, "percent_of_heat_by_frequency_cm-1": {"0 to 50": 21, "50 to 75": 23, "75 to 100": 22, "100 to 125": 16, "125 to 150": 9, "150 to 175": 2, "175 to 200": 1, "200 to 225": 1, "225 to 250": 1, "over 250": 4}, "percent_of_heat_by_branch": {"1": 21, "2": 33, "3": 25, "4": 6, "5": 3, "6": 2, "7 to 84": 9}, "modes_that_carry_the_most_heat": [{"branch": 3, "at": "q = (1/7, 0, 0)", "equivalent_wavevectors": 4, "frequency_cm-1": 69, "speed_km_per_s": 7.9, "lifetime_ps": 36, "percent_of_heat": 6.8}, {"branch": 2, "at": "q = (1/7, 0, 0)", "equivalent_wavevectors": 4, "frequency_cm-1": 39, "speed_km_per_s": 4.6, "lifetime_ps": 97, "percent_of_heat": 6.3}, {"branch": 3, "at": "q = (1/7, 0, 1/5)", "equivalent_wavevectors": 8, "frequency_cm-1": 92, "speed_km_per_s": 7.8, "lifetime_ps": 19, "percent_of_heat": 5.6}, {"branch": 2, "at": "q = (1/7, 1/7, 1/5)", "equivalent_wavevectors": 8, "frequency_cm-1": 68, "speed_km_per_s": 4.7, "lifetime_ps": 36, "percent_of_heat": 3.6}, {"branch": 1, "at": "q = (0, 0, 1/5)", "equivalent_wavevectors": 2, "frequency_cm-1": 34, "speed_km_per_s": 4.4, "lifetime_ps": 120, "percent_of_heat": 3.3}, {"branch": 2, "at": "q = (0, 0, 1/5)", "equivalent_wavevectors": 2, "frequency_cm-1": 35, "speed_km_per_s": 4.5, "lifetime_ps": 120, "percent_of_heat": 3.3}, {"branch": 2, "at": "q = (1/7, 0, 1/5)", "equivalent_wavevectors": 8, "frequency_cm-1": 43, "speed_km_per_s": 3.8, "lifetime_ps": 40, "percent_of_heat": 3.0}, {"branch": 3, "at": "q = (1/7, 1/7, 1/5)", "equivalent_wavevectors": 8, "frequency_cm-1": 107, "speed_km_per_s": 7.0, "lifetime_ps": 12, "percent_of_heat": 2.6}], "heat_capacity_weighted_anharmonic_linewidth_percent_of_frequency": 1.4, "cubic_forces_at_classical_thermal_displacements_percent_of_harmonic": 15, "four_phonon_percent_of_heat_carrying_phonons_scattering": 2, "tunnelling_percent_of_conductivity": 4}, "structure": {"cell": {"a": 5.731, "c": 8.635}, "sites": [["Co", "4c", 0.2484, 0.2484, 0.375], ["Mn", "4a", 0, 0.2575, 0], ["Al", "4b", 0.5, 0.2561, 0], ["O", "8d", 0.0379, 0.2567, 0.749], ["O", "8d", 0.2587, 0.4819, 0.9788]], "relaxed_in": "r²SCAN+U (U = 2.3 eV on Co and 1.7 eV on Mn)", "starting_structure": "a calculated one from the Open Quantum Materials Database"}, "ground_state": {"method": "r²SCAN+U", "program": "dft", "energy_above_hull_meV_per_atom": 16, "magnetic_order": "ferrimagnetic"}, "notes_on_the_results": {"notes": ["The conductivity would be 2% higher without four-phonon scattering, and unchanged in the relaxation-time approximation.", "Our own correction for the longest sound waves, which phono3py's mesh samples poorly, gives 17% of the conductivity.", "The grains' walls are taken to scatter every phonon. The conductivity in grains includes 0.70 W/(m K) of tunnelling, which was calculated again with the walls' scattering added to the modes' widths. The values by axis within one grain include tunnelling.", "Tunnelling isn't calculated again for the mean values without four-phonon scattering and with one isotope of each element, but is held at 0.69 W/(m K).", "By the fitted force constants, the lowest optical mode at Γ is 132 cm⁻¹, moving the atoms mostly perpendicular to c, with 53% of its kinetic energy on Co, 26% on Mn and 17% on O; and the lowest mode of the waves that double the cell, at Z, is 83 cm⁻¹, moving the atoms mostly perpendicular to c, with 32% of its kinetic energy on Co, 28% on O (14% on O1 and 14% on O2), 28% on Mn and 12% on Al. A mode can be low because its atoms are heavy, so these shares needn't show which atom is held most loosely.", "A separate calculation of its harmonic spectrum, by frozen waves, found no imaginary mode at its own wavevectors."]}, "run_times": {"this_property": ["Drawing of randomly displaced supercells: 3 s on 4 vCPUs (AMD EPYC).", "r²SCAN+U single point, 54 runs (spin-polarised): from 38 s (112 atoms, 4 k-points) to 4.4 min (140 atoms, 12 k-points) on 16 vCPUs, summing to 82 min.", "PBEsol+U single point, 3 runs (28 atoms, spin-polarised): from 22 s (36 k-points) to 45 s (150 k-points) on 4 vCPUs (AMD EPYC), summing to 91 s.", "PBEsol+U single point (28 atoms, 256 k-points, spin-polarised): 27 s on 16 vCPUs (AMD EPYC).", "PBEsol+U search for the lowest filling of the orbitals (28 atoms, 8 k-points, spin-polarised, light settings): 37 s on 4 vCPUs (AMD EPYC).", "PBEsol+U relaxation (28 atoms, 64 k-points, spin-polarised, 6 steps): 40 s on 16 vCPUs (Intel Xeon).", "PBEsol+U single point with band energies, 3 runs (28 atoms, 150 k-points, spin-polarised): from 26 s (bands at 13 k-points) to 35 s (bands at 67 k-points) on 16 vCPUs (AMD EPYC), summing to 88 s.", "PBEsol+U DFPT permittivity and Born charges with their ground state (28 atoms, 150 k-points, further k-points of its own for the field's response, spin-polarised): 2.5 min on 16 vCPUs (AMD EPYC).", "phono3py and FourPhonon, phonon Boltzmann transport with three-phonon scattering and randomly sampled four-phonon processes, after a fit of force constants to given forces (28 atoms, 245 three-phonon q-points): 4.0 min on 16 vCPUs (Intel Xeon).", "Together these used 24 vCPU-hours."]}}